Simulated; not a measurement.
{"formula": "V5Pt4Ga", "space_group": "P4/mmm", "property": "magnetic ground state among collinear orders", "method": {"name": "r²SCAN", "program": "dft", "known_error": "On metals of V to Ni other than oxides and halides in our tests, it told rightly whether a magnet has a net moment or is an antiferromagnet in 82 of 96, made strong magnets' net moments 14% too large on average, and gave moments to 13 of 22 that have no magnetic order. Its competing phases and elements may have used any of our builds. Put on one zero, their energies agreed within 0.13 meV per atom in nine of ten, but about one magnetic run in fifty ended in another state."}, "notes": ["The moments are spins alone, and a site's is that within a sphere whose radius is about 0.4 of its atom's shortest bond.", "A label such as V1 counts that element's sites, in the structure's order.", "The values with spin–orbit coupling rest on a further run, with no atom moved and the spins started along c. All the others leave it out.", "Plain r²SCAN's moments in the antiferromagnetic metals that we tested were about right where the measured ones are large, but 1 to 2 μB too high where those are about 2 μB or less. Plain r²SCAN also gives moments, small or large, to many metals that have no magnetic order.", "r²SCAN's large moments on V made several metals' volumes over 5% too large in our tests."], "caution": "Some of these results are doubtful; see the notes after them.", "values": {"magnetic_order": "antiferromagnetic", "kind_of_order_is_decided_in_this_method": true, "net_moment_μB_per_formula_unit": 0.0, "site_moments_μB": {"V1": [1.09, -1.09], "V2": [1.07, -1.07], "V3": [1.6, -1.6]}, "with_spin_orbit": {"sizes_of_spin_moments_μB": {"V": {"from": 1.04, "to": 1.59}}}, "without_it_on_the_same_k_points": {"sizes_of_spin_moments_μB": {"V": {"from": 1.07, "to": 1.61}}}, "list_of_orders": [{"order": "the ground state's order (spins opposed in all of the V1–V1 pairs at 2.68 Å, none of the V3–V3 pairs at 3.79 Å, all at 3.84 Å, none of the V2–V3 pairs at 3.89 Å and none of the V1–V2 pairs at 3.89 Å)", "energy_meV_per_magnetic_atom": -66}, {"order": "spins opposed in all of the V1–V1 pairs at 2.68 Å, none of the V3–V3 pairs at 3.79 Å, all at 3.84 Å, none of the V2–V3 pairs at 3.89 Å and all of the V1–V2 pairs at 3.89 Å", "energy_meV_per_magnetic_atom": -59}, {"order": "spins opposed in all of the V1–V1 pairs at 2.68 Å, none of the V3–V3 pairs at 3.79 Å, all at 3.84 Å, all of the V2–V3 pairs at 3.89 Å and none of the V1–V2 pairs at 3.89 Å", "energy_meV_per_magnetic_atom": -52}, {"order": "no moments", "energy_meV_per_magnetic_atom": 0}]}, "structure": {"cell": {"a": 2.711, "c": 19.384}, "sites": [["V", "1a", 0, 0, 0], ["V", "2g", 0, 0, 0.2], ["V", "2g", 0, 0, 0.4001], ["Pt", "2h", 0.5, 0.5, 0.0999], ["Pt", "2h", 0.5, 0.5, 0.2981], ["Ga", "1d", 0.5, 0.5, 0.5]], "relaxed_in": "r²SCAN", "starting_structure": "a calculated one from the Alexandria database"}, "ground_state": {"method": "r²SCAN", "program": "dft", "energy_above_hull_meV_per_atom": 39}, "notes_on_the_results": {"notes": ["By their coarse meshes of k-points, the list's energies can be several meV off.", "Spins are opposed in all of the V1–V1 pairs at 2.71 Å and in all of the V2–V2 pairs at 2.71 Å.", "This is the lowest state found from 31 collinear starts. The list's distances and energies, per V, are from rougher runs with fewer k-points, on the structure relaxed from parallel spins. With the two compared states relaxed and with the full k-points, this state lies 80 meV per V below the state without moments. The list leaves out further states, from −48 up."]}}